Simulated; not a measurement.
{"formula": "Sr2MgS3", "space_group": "Pnma", "property": "spin–orbit splittings at the band edges", "method": {"name": "r²SCAN with spin–orbit coupling", "program": "dft", "known_error": "In our tests on 11 semiconductors with no atom heavier than tellurium, r²SCAN's split-off energies were typically 5% under the measured ones (in Carrier and Wei, arXiv:cond-mat/0403409), while its gaps are usually too narrow, and its spin splittings have had only one test against measurement (Sakano et al., arXiv:1205.3005)."}, "notes": ["The bands, and so the gap, were made self-consistent with spin–orbit coupling, with no atom moved.", "The crystal has an inversion, which with time reversal keeps every level twofold, so no band's spins are split.", "The remaining notes are on the crystal's structure and ground state.", "The gap in r²SCAN is typically 20 to 30% too narrow, by our tests."], "structure": {"cell": {"a": 8.663, "b": 4.122, "c": 16.564}, "sites": [["Sr", "4c", 0.0934, 0.25, 0.2178], ["Sr", "4c", 0.2161, 0.25, 0.9516], ["Mg", "4c", 0.1081, 0.25, 0.6247], ["S", "4c", 0.0357, 0.25, 0.4031], ["S", "4c", 0.1648, 0.25, 0.7695], ["S", "4c", 0.3679, 0.25, 0.5723]], "relaxed_in": "r²SCAN", "starting_structure": "a calculated one from the Open Quantum Materials Database"}, "values": {"r²SCAN_gap_without_the_coupling_eV": 3.0, "r²SCAN_gap_with_the_coupling_eV": 2.99, "valence_top_at": "Γ", "conduction_bottom_at": "Γ", "valence_spin_splitting_meV": 0, "valence_spin_splitting_coefficient_α_eV_Å": 0, "conduction_spin_splitting_meV": 0, "conduction_spin_splitting_coefficient_α_eV_Å": 0}, "ground_state": {"method": "r²SCAN", "program": "dft", "energy_above_hull_meV_per_atom": 58, "magnetic_order": "none"}, "notes_on_the_results": {"notes": ["Without the coupling, neither edge is a threefold level that lies clear of the other bands, so no split-off energy is given."]}, "run_times": {"this_property": ["r²SCAN+SOC single point with band energies (24 atoms, 16 k-points, with a search for the band edges over many further k-points): 24 s on 16 vCPUs (AMD EPYC)."]}}